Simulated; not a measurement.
{"material": "TiN(001) on PtSi(210) (MnP structure)", "family": "metal films on silicides and a germanide", "design": {"metal": "TiN(001)", "substrate": "PtSi(210)"}, "interface": "TiN(001) on PtSi(210) (MnP structure)", "metal_structure": "rock salt", "model": "A clean film on a clean face, at 0 K. It is strained to a common cell with at least six of its atoms to a layer, and never to a smaller one or a multiple of that, even where the two lattices match, so it usually meets the face at many different sites. The work of adhesion is the work to part them, or twice the metal's surface energy if that is less. The contact angle follows from it by the Young–Dupré equation.", "method": "r²SCAN+rVV10 with PAW at 450 eV, in the DFT code. The learned potential PET-MAD searched for the face's reconstruction and the film's placing, and DFT relaxed the lowest that it found, with the ceramic's lower half held and the film's outer layers rigid. There is no dipole correction. Each material's crystal and surface energy, and an insulator's band edges, were calculated once beforehand, and aren't among this design's timed runs.", "check_against_measurements": {"summary": "No measurement of wetting was found for these crystals, so the values are unchecked. On insulating oxides and halides, the same method's changes were 0.73 J/m² off, against 0.84 for predicting none.", "properties": {}}, "warnings": ["The film is perfectly ordered, and none of its elements is let gather at a face. Its contact angle is only formal."], "caution": "Some of these results are doubtful; see the notes after them.", "work_of_adhesion_J_per_m2": 1.65, "work_to_part_J_per_m2": 1.65, "work_to_part_before_sides_relax_J_per_m2": 2.12, "work_to_part_by_PET_MAD_J_per_m2": 0.86, "given_back_as_sides_relax_J_per_m2": {"film": 0.35, "ceramic": 0.12}, "contact_angle_degrees": 94, "metal_surface_energy_J_per_m2": 1.78, "ceramic_surface_energy_mean_of_both_faces_J_per_m2": 1.63, "first_layer_above_highest_ceramic_atom_angstrom": 2.03, "first_layer_to_nearest_ceramic_atom": {"N–Si": {"least_angstrom": 1.89, "mean_angstrom": 3.03, "film_atoms": 6, "film_atoms_near_the_least": 1, "near_means_within_angstrom": 0.35}, "N–Pt": {"least_angstrom": 2.74, "mean_angstrom": 3.29, "film_atoms": 6, "film_atoms_near_the_least": 1, "near_means_within_angstrom": 0.35}, "Ti–Si": {"least_angstrom": 2.52, "mean_angstrom": 2.99, "film_atoms": 6, "film_atoms_near_the_least": 2, "near_means_within_angstrom": 0.35}, "Ti–Pt": {"least_angstrom": 2.59, "mean_angstrom": 3.3, "film_atoms": 6, "film_atoms_near_the_least": 2, "near_means_within_angstrom": 0.35}}, "in_the_top_angstrom_of_a_cell_of_the_bare_face": "2 Si and 2 Pt", "area_angstrom2": 54.1, "film_principal_strains": [0.0176, -0.0069], "angle_as_laid_between_film_shortest_in_plane_bond_and_face_shortest_repeat_degrees": 45.7, "k_mesh": [4, 3, 1], "crystals": ["PtSi is indexed in Pnma, with a = 5.602 Å, b = 3.598 Å, c = 5.934 Å, as DFT relaxed it. It started from the Crystallography Open Database's entry 2106969, which PET-MAD relaxed first."], "structure_relaxed_by_PET_MAD": {"cell_angstrom": [[0.0, 5.934, 0.0], [-9.12, 0.0, 0.0], [0.0, 0.0, 27.823]], "elements": ["Si", "Si", "Pt", "Pt", "Pt", "Pt", "Si", "Si", "Si", "Si", "Pt", "Pt", "Pt", "Pt", "Si", "Si", "Si", "Si", "Pt", "Pt", "Pt", "Pt", "Si", "Si", "Si", "Si", "Pt", "Pt", "Pt", "Pt", "Si", "Si", "Ti", "Ti", "Ti", "Ti", "Ti", "Ti", "N", "N", "N", "N", "N", "N", "Ti", "Ti", "Ti", "Ti", "Ti", "Ti", "N", "N", "N", "N", "N", "N", "Ti", "Ti", "Ti", "Ti", "Ti", "Ti", "N", "N", "N", "N", "N", "N", "Ti", "Ti", "Ti", "Ti", "Ti", "Ti", "N", "N", "N", "N", "N", "N"], "positions_angstrom": [[-1.328, 3.705, 5.5], [-5.888, 5.193, 5.501], [-3.506, 4.781, 5.881], [-8.067, 4.117, 5.883], [-4.966, 1.045, 6.846], [-0.406, 1.92, 6.846], [-2.42, 0.64, 6.981], [-6.98, 2.326, 6.982], [-8.96, 5.568, 7.447], [-4.399, 3.331, 7.444], [-6.331, 4.703, 8.015], [-1.772, 4.196, 8.015], [-7.828, 1.145, 8.986], [-3.268, 1.822, 8.986], [-5.278, 0.489, 9.333], [-0.718, 2.478, 9.333], [-7.174, 3.41, 9.801], [-2.626, 5.484, 9.82], [-0.065, 4.797, 10.116], [-4.579, 4.119, 10.194], [-1.581, 1.245, 11.122], [-6.045, 1.77, 11.174], [-8.063, 0.408, 11.631], [-3.519, 2.594, 11.805], [-5.448, 5.378, 12.081], [-0.924, 3.584, 12.046], [-2.87, 4.874, 12.441], [-7.464, 4.08, 12.234], [-4.32, 1.127, 13.456], [-9.041, 1.834, 13.224], [-1.852, 0.558, 13.922], [-6.636, 2.316, 13.545], [-6.206, 4.723, 16.081], [-3.187, 4.705, 16.018], [-9.185, 4.696, 16.066], [-6.118, 7.689, 16.009], [-3.183, 7.764, 16.0], [-9.142, 7.723, 15.926], [-4.688, 6.2, 16.005], [-1.624, 6.198, 15.788], [-7.681, 6.188, 16.014], [-4.649, 3.279, 16.013], [-1.626, 3.262, 15.993], [-7.699, 3.27, 16.047], [-7.707, 6.237, 18.107], [-4.655, 6.23, 18.129], [-1.627, 6.234, 18.073], [-7.721, 3.226, 18.125], [-4.64, 3.241, 18.116], [-1.624, 3.232, 18.088], [-6.182, 4.728, 18.087], [-3.131, 4.742, 18.06], [-9.23, 4.738, 18.07], [-6.177, 7.705, 18.094], [-3.135, 7.694, 18.074], [-9.227, 7.691, 18.048], [-6.18, 4.733, 20.21], [-3.14, 4.733, 20.21], [-9.22, 4.733, 20.21], [-6.18, 7.7, 20.21], [-3.14, 7.7, 20.21], [-9.22, 7.7, 20.21], [-4.66, 6.216, 20.21], [-1.62, 6.216, 20.21], [-7.7, 6.216, 20.21], [-4.66, 3.249, 20.21], [-1.62, 3.249, 20.21], [-7.7, 3.249, 20.21], [-7.7, 6.216, 22.323], [-4.66, 6.216, 22.323], [-1.62, 6.216, 22.323], [-7.7, 3.249, 22.323], [-4.66, 3.249, 22.323], [-1.62, 3.249, 22.323], [-6.18, 4.733, 22.323], [-3.14, 4.733, 22.323], [-9.22, 4.733, 22.323], [-6.18, 7.7, 22.323], [-3.14, 7.7, 22.323], [-9.22, 7.7, 22.323]]}, "structure_relaxed_by_DFT": {"cell_angstrom": [[0.0, 5.934, 0.0], [-9.12, 0.0, 0.0], [0.0, 0.0, 27.823]], "elements": ["Si", "Si", "Pt", "Pt", "Pt", "Pt", "Si", "Si", "Si", "Si", "Pt", "Pt", "Pt", "Pt", "Si", "Si", "Si", "Si", "Pt", "Pt", "Pt", "Pt", "Si", "Si", "Si", "Si", "Pt", "Pt", "Pt", "Pt", "Si", "Si", "Ti", "Ti", "Ti", "Ti", "Ti", "Ti", "N", "N", "N", "N", "N", "N", "Ti", "Ti", "Ti", "Ti", "Ti", "Ti", "N", "N", "N", "N", "N", "N", "Ti", "Ti", "Ti", "Ti", "Ti", "Ti", "N", "N", "N", "N", "N", "N", "Ti", "Ti", "Ti", "Ti", "Ti", "Ti", "N", "N", "N", "N", "N", "N"], "positions_angstrom": [[-1.328, 3.705, 5.5], [-5.888, 5.193, 5.501], [-3.506, 4.781, 5.881], [-8.067, 4.117, 5.883], [-4.966, 1.045, 6.846], [-0.406, 1.92, 6.846], [-2.42, 0.64, 6.981], [-6.98, 2.326, 6.982], [-8.96, 5.568, 7.447], [-4.399, 3.331, 7.444], [-6.331, 4.703, 8.015], [-1.772, 4.196, 8.015], [-7.828, 1.145, 8.986], [-3.268, 1.822, 8.986], [-5.278, 0.489, 9.333], [-0.718, 2.478, 9.333], [-7.224, 3.434, 9.806], [-2.664, 5.488, 9.801], [-0.11, 4.793, 10.13], [-4.604, 4.145, 10.194], [-1.615, 1.238, 11.104], [-6.096, 1.775, 11.145], [-8.114, 0.436, 11.593], [-3.54, 2.593, 11.735], [-5.49, 5.354, 12.143], [-0.987, 3.636, 12.09], [-2.967, 4.855, 12.492], [-7.524, 4.122, 12.259], [-4.358, 1.164, 13.365], [-9.072, 1.866, 13.203], [-1.904, 0.577, 13.849], [-6.669, 2.338, 13.509], [-6.218, 4.699, 15.919], [-3.223, 4.696, 15.87], [-9.205, 4.664, 15.908], [-6.143, 7.673, 15.894], [-3.205, 7.762, 15.883], [-9.157, 7.694, 15.791], [-4.701, 6.179, 15.921], [-1.667, 6.194, 15.702], [-7.702, 6.159, 15.915], [-4.677, 3.265, 15.901], [-1.664, 3.255, 15.891], [-7.734, 3.244, 15.948], [-7.73, 6.207, 17.979], [-4.679, 6.214, 17.99], [-1.655, 6.221, 17.919], [-7.728, 3.206, 17.984], [-4.668, 3.232, 17.984], [-1.638, 3.225, 17.954], [-6.207, 4.715, 17.943], [-3.159, 4.725, 17.934], [-9.248, 4.718, 17.927], [-6.203, 7.683, 17.984], [-3.164, 7.685, 17.95], [-9.248, 7.677, 17.932], [-6.203, 4.718, 20.085], [-3.163, 4.718, 20.085], [-9.243, 4.718, 20.085], [-6.203, 7.685, 20.085], [-3.163, 7.685, 20.085], [-9.243, 7.685, 20.085], [-4.683, 6.201, 20.085], [-1.643, 6.201, 20.085], [-7.723, 6.201, 20.085], [-4.683, 3.234, 20.085], [-1.643, 3.234, 20.085], [-7.723, 3.234, 20.085], [-7.723, 6.201, 22.197], [-4.683, 6.201, 22.197], [-1.643, 6.201, 22.197], [-7.723, 3.234, 22.197], [-4.683, 3.234, 22.197], [-1.643, 3.234, 22.197], [-6.203, 4.718, 22.197], [-3.163, 4.718, 22.197], [-9.243, 4.718, 22.197], [-6.203, 7.685, 22.197], [-3.163, 7.685, 22.197], [-9.243, 7.685, 22.197]]}, "notes_on_the_results": {"warnings": ["The ceramic's top, from which the height is taken, is at its highest Si, and 0.22 Å above the bare face's. Of the atoms in its outer 1 Å, 1 of 2 Si has risen by 0.22 Å, 1 of 2 Pt has risen by 0.11 Å and 1 of 2 Si has sunk by 0.12 Å. The rest have kept their heights within 0.1 Å."]}, "run_times": ["search of a film's placings with PET-MAD (80 atoms): 81 s on 16 vCPUs (AMD EPYC).", "r²SCAN+rVV10 relaxation of a slab, 5 runs (32 to 80 atoms): 41 to 150 s each on 16 vCPUs (AMD EPYC, Intel Xeon)."]}